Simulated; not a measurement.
{"formula": "Zr6Cr7", "space_group": "C2/m", "property": "magnetic ground state among collinear orders", "method": {"name": "r²SCAN", "program": "dft", "known_error": "On metals of V to Ni other than oxides and halides in our tests, it told rightly whether a magnet has a net moment or is an antiferromagnet in 82 of 96, made strong magnets' net moments 14% too large on average, and gave moments to 13 of 22 that have no magnetic order. Its competing phases and elements may have used any of our builds. Put on one zero, their energies agreed within 0.13 meV per atom in nine of ten, but about one magnetic run in fifty ended in another state."}, "notes": ["The moments are spins alone, and a site's is that within a sphere whose radius is about 0.4 of its atom's shortest bond.", "A label such as Zr1 counts that element's sites, in the structure's order.", "r²SCAN puts the magnetic metals Cr, Fe and Co too low in energy beside many of their compounds, so one that has been made can seem unstable, most of all where that element is among its competing phases.", "Plain r²SCAN's moments in the antiferromagnetic metals that we tested were about right where the measured ones are large, but 1 to 2 μB too high where those are about 2 μB or less. Plain r²SCAN also gives moments, small or large, to many metals that have no magnetic order.", "r²SCAN's large moments on Cr made several metals' volumes over 5% too large in our tests."], "caution": "Some of these results are doubtful; see the notes after them.", "values": {"magnetic_order": "antiferromagnetic", "kind_of_order_is_decided_in_this_method": true, "net_moment_μB_per_formula_unit": 0.0, "site_moments_μB": {"Zr1": [0.08, -0.08], "Zr2": [0.14, -0.14], "Zr3": [0.17, -0.17], "Cr1": [2.73, -2.73], "Cr3": [2.91, -2.91], "Cr2": [2.89, -2.89]}, "list_of_orders": [{"order": "the ground state's order (spins opposed in 2/3 of the Cr–Cr pairs at 2.62 Å, 2/3 at 2.65 Å, 2/3 at 4.56 Å and 2/3 at 4.58 Å)", "energy_meV_per_magnetic_atom": -411}, {"order": "spins opposed in 2/3 of the Cr–Cr pairs at 2.62 Å, 2/3 at 2.65 Å, 1/3 at 4.56 Å and 1/3 at 4.58 Å", "energy_meV_per_magnetic_atom": -403}, {"order": "spins opposed in 2/3 of the Cr–Cr pairs at 2.62 Å, 7/12 at 2.65 Å, 7/12 at 4.56 Å and 1/3 at 4.58 Å", "energy_meV_per_magnetic_atom": -372}, {"order": "spins opposed in 2/3 of the Cr–Cr pairs at 2.62 Å, half at 2.65 Å, half at 4.56 Å and 2/3 at 4.58 Å", "energy_meV_per_magnetic_atom": -339}, {"order": "parallel spins on Cr with Zr opposed", "energy_meV_per_magnetic_atom": 0}]}, "structure": {"cell": {"a": 8.732, "b": 5.489, "c": 10.417, "beta": 108.6}, "sites": [["Zr", "4i", 0.1697, 0, 0.4998], ["Zr", "4i", 0.3501, 0, 0.0462], ["Zr", "4i", 0.4552, 0, 0.3571], ["Cr", "2a", 0, 0, 0], ["Cr", "4i", 0.0941, 0, 0.7743], ["Cr", "8j", 0.1539, 0.2508, 0.2151]], "relaxed_in": "r²SCAN", "starting_structure": "a calculated one from the Alexandria database"}, "ground_state": {"method": "r²SCAN", "program": "dft", "energy_above_hull_meV_per_atom": 126}, "notes_on_the_results": {"notes": ["By their coarse meshes of k-points, the list's energies can be several meV off.", "The crystal's relaxation began in space group R-3m with 13 atoms in the primitive cell, and didn't keep that symmetry.", "Spins are opposed in all of the Cr2–Cr3 pairs at 2.56 Å and in all at 2.60 Å.", "This is the lowest state found from 34 collinear starts. The list's distances and energies, per Cr, are from rougher runs with fewer k-points, on one structure from earlier in the search, far from the final one. With the two compared states relaxed and with the full k-points, this state lies 221 meV per Cr below the state whose large Cr spins are parallel. The list leaves out further states, from −283 up.", "By our own fit to the orders' energies, the couplings compete. So a non-collinear order, which this search leaves out, is likely to be lower."]}}